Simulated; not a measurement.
{"formula": "BaAuAs", "space_group": "P6_3/mmc", "property": "electric field gradients and quadrupole couplings", "method": {"name": "r²SCAN+rVV10", "program": "dft", "known_error": "These runs use's own PAW data, which differ from the ground state's."}, "notes": ["The gradients are for atoms at rest. Vzz is the tensor's principal value of largest size. A coupling is the size of eQVzz/h, for the isotope's tabulated quadrupole moment Q (Stone, IAEA, INDC(NDS)-0833, 2021).", "Spin–orbit coupling is left out, which can move the gradients at and beside Au. In our tests it moved some heavy elements' by next to nothing, and Bi's in Bi₂Se₃ by over half."], "caution": "Some of these results are doubtful; see the notes after them.", "values": {"sites": {"Ba": {"Vzz_1e21_V_per_m2": -2.89, "asymmetry": 0.0, "isotope": "137Ba", "quadrupole_coupling_size_MHz": 16.5, "highest_NQR_line_MHz": 8.25}, "Au": {"Vzz_1e21_V_per_m2": 48.5, "asymmetry": 0.0, "Vzz_axis": "along c", "isotope": "197Au", "quadrupole_coupling_size_MHz": 642, "highest_NQR_line_MHz": 321}, "As": {"Vzz_1e21_V_per_m2": -18.6, "asymmetry": 0.0, "isotope": "75As", "quadrupole_coupling_size_MHz": 140, "highest_NQR_line_MHz": 70.0}}}, "structure": {"cell": {"a": 4.552, "c": 9.031}, "sites": [["Ba", "2a", 0, 0, 0], ["Au", "2c", "1/3", "2/3", 0.25], ["As", "2d", "1/3", "2/3", 0.75]], "relaxed_in": "r²SCAN+rVV10", "starting_structure": "a calculated one from the Materials Project"}, "ground_state": {"method": "r²SCAN+rVV10", "program": "dft", "energy_above_hull_meV_per_atom": 0, "magnetic_order": "none"}, "notes_on_the_results": {"notes": ["By Löwdin's projections in the DFT code, Au's d orbitals hold 9.65 electrons, and dxy + dx²−y² − (dxz + dyz)/2 − dz² is −0.04, with z along the axis of Vzz. These counts move charge from anions to cations, so they compare only between sites with like neighbours, and to about 0.03 electron. A positive imbalance makes Vzz more positive, but uneven p orbitals, which aren't counted, often outweigh it.", "The gradient at Au is less sure than the known error says. Those of linear gold(I) were 11 to 38% too small, and those of square-planar gold(III) up to 1.9 mm/s off, most of all where the measured one is near zero.", "At Ba and As, a coarser mesh of k-points may change the gradient by up to a quarter, or by 0.04 × 10²¹ V/m² where it is small."]}, "run_times": {"this_property": ["r²SCAN+rVV10 single point with electric field gradients (6 atoms, 2,916 k-points): 2.4 min on 4 vCPUs (Intel Xeon).", "r²SCAN+rVV10 single point with electric field gradients on a coarser k-mesh as a check (6 atoms, 1,372 k-points): 23 s on 4 vCPUs (Intel Xeon).", "r²SCAN+rVV10 single point (6 atoms, 726 k-points): 9 s on 4 vCPUs (AMD EPYC).", "Together these used 12 vCPU-minutes."]}}